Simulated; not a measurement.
{"material": "amorphous Y₀.₉Ga₀.₁O₁.₅ on 4H-SiC", "family": "amorphous insulators on GaN and silicon carbide", "design": {"channel": "4H-SiC", "host": "Y", "guest": "Ga", "share": 0.1, "nitrogen": 0}, "what": "one cell of amorphous Y₀.₉Ga₀.₁O₁.₅", "formula": "Ga4Y36O60", "method": "Quenched from the melt with the learned potential PET-MAD, which also gave the vibrations, and relaxed with its cell in r²SCAN (our DFT code). The gap with vibrations is from one snapshot, so its difference from the gap at rest is noisy. A gap is at Γ. It passes over one filled level for every 20 anions, and up to as many empty ones that are spread over fewer than ten atoms. The optical permittivity is from r²SCAN in VASP.", "check_against_measurements": {"summary": "Barriers for holes were compared with 18 photoemission values from three groups, mostly of simple oxides on GaN. A change of insulator within one group's values was 0.63 eV off, against 1.03 eV for predicting no change, but among the metal oxides alone it was hardly better than predicting no change. Barriers for electrons failed the same check (1.6 eV off, no better than no change), and oxynitrides, the interface's own dipole and the other properties are unchecked.", "properties": {"barrier for holes": {"bar": "missed, with an error in a change of 0.63 eV, where 0.5 was allowed and predicting no change gives 1.03", "least_change_taken_as_resolved": "0.65 eV"}}, "failed": {"barrier for electrons": "an error in a change of 1.63 eV, against a bar of 0.50 and 1.60 for predicting no change"}}, "known_limit": "Against 12 measured cases on GaN and SiC, ten of this method's conduction edges were within about 0.8 eV, as often high as low. MgO's was about 3 eV too low, and that of an oxide of Al and Ti 1.5 eV too high. So a change in the barrier for electrons between insulators was no better than predicting none.", "caveats": ["By our own rule, a cell is partly crystallised if its cations' strongest Bragg peak is over half a perfect crystal's. Glassy ones have 0.15 to 0.4 of it, and some lie between.", "The hybrid's gaps of these glasses can miss those of real films by about 2 eV either way. Silica's is 9.9 eV against a measured 8.9 (Afanas'ev and Stesmans, 2000), and MgO's barriers on GaN are 2.3 eV for holes and 0.1 for electrons, against a measured 1.2 and 2.8 (Supardan and colleagues, 2019)."], "quench_ps": 13.8, "partly_crystallised": false, "density_g_cm3": 4.935, "optical_permittivity_zz": 3.702, "gap_ev": {"r2scan": 3.978, "hse06": 4.992, "dielectric_dependent_pbe0": 5.908, "dielectric_dependent_pbe0_with_vibrations": 5.799}, "cations": {"Ga": {"anions_around": 4.0, "median_bond_angstrom": 1.854}, "Y": {"anions_around": 6.222, "median_bond_angstrom": 2.298}}, "largest_force_left_ev_angstrom": 0.029, "structure_from_learned_potential": {"lattice_angstrom": [[11.495, 0.0, 0.0], [0.0, 11.495, 0.0], [0.0, 0.0, 11.495]], "sites_fractional": [["O", 0.912, 0.8832, 0.293], ["Y", 0.1747, 0.6112, 0.3536], ["O", 0.2939, 0.754, 0.3737], ["O", 0.3185, 0.2981, 0.057], ["Y", 0.8812, 0.3687, 0.743], ["Y", 0.4383, 0.459, 0.0607], ["O", 0.0273, 0.6897, 0.4456], ["Y", 0.252, 0.1425, 0.4121], ["O", 0.28, 0.7941, 0.7236], ["O", 0.1302, 0.0177, 0.876], ["Y", 0.9099, 0.6261, 0.5802], ["O", 0.8515, 0.9864, 0.8096], ["Y", 0.1123, 0.845, 0.7984], ["O", 0.7947, 0.7711, 0.6241], ["O", 0.161, 0.6837, 0.8984], ["Y", 0.9784, 0.4722, 0.0914], ["Y", 0.1798, 0.3474, 0.8975], ["Y", 0.2508, 0.862, 0.5328], ["O", 0.5799, 0.5674, 0.1256], ["Y", 0.7159, 0.111, 0.7231], ["O", 0.0556, 0.6587, 0.1963], ["O", 0.8325, 0.3307, 0.1245], ["Y", 0.6777, 0.4659, 0.5245], ["Ga", 0.5274, 0.0351, 0.9875], ["O", 0.6555, 0.8614, 0.4086], ["O", 0.2948, 0.1936, 0.8409], ["O", 0.3727, 0.2865, 0.333], ["O", 0.9218, 0.0543, 0.0794], ["O", 0.5775, 0.3227, 0.1215], ["Y", 0.2406, 0.1185, 0.0235], ["Y", 0.4072, 0.4075, 0.4791], ["O", 0.387, 0.6442, 0.9885], ["Y", 0.7568, 0.1955, 0.4469], ["O", 0.4001, 0.043, 0.3447], ["O", 0.1678, 0.9655, 0.3862], ["O", 0.6725, 0.3489, 0.3759], ["O", 0.6263, 0.0961, 0.3527], ["O", 0.047, 0.3834, 0.2441], ["O", 0.3021, 0.5375, 0.2107], ["Y", 0.8935, 0.6923, 0.306], ["Y", 0.3065, 0.9131, 0.2424], ["Y", 0.51, 0.0212, 0.501], ["Ga", 0.7921, 0.6991, 0.0475], ["O", 0.8111, 0.0267, 0.5454], ["O", 0.5279, 0.4221, 0.6435], ["O", 0.4621, 0.8098, 0.2136], ["Y", 0.7348, 0.9634, 0.253], ["O", 0.1778, 0.1568, 0.2216], ["Y", 0.697, 0.4497, 0.2173], ["Y", 0.4689, 0.8529, 0.7338], ["O", 0.719, 0.8019, 0.1471], ["O", 0.8315, 0.5821, 0.1494], ["O", 0.1621, 0.4829, 0.0315], ["O", 0.9169, 0.7811, 0.9831], ["O", 0.8103, 0.2291, 0.8613], ["O", 0.1804, 0.49, 0.7567], ["O", 0.4479, 0.4412, 0.8678], ["Y", 0.0004, 0.8856, 0.1199], ["Y", 0.1335, 0.3647, 0.5909], ["O", 0.3242, 0.0357, 0.5805], ["O", 0.5596, 0.1634, 0.6159], ["O", 0.2292, 0.4669, 0.4608], ["Ga", 0.7273, 0.8885, 0.5494], ["O", 0.9806, 0.703, 0.7501], ["O", 0.9773, 0.4558, 0.6072], ["Y", 0.4968, 0.1706, 0.2304], ["O", 0.0585, 0.2551, 0.7594], ["Y", 0.8135, 0.8052, 0.8096], ["Y", 0.3253, 0.6126, 0.8102], ["O", 0.0741, 0.2375, 0.0134], ["Y", 0.9645, 0.1167, 0.8985], ["O", 0.4457, 0.838, 0.537], ["O", 0.5161, 0.8926, 0.9211], ["O", 0.5748, 0.15, 0.8796], ["Y", 0.1873, 0.112, 0.6964], ["O", 0.6396, 0.0678, 0.1078], ["O", 0.7949, 0.5826, 0.4226], ["Y", 0.2171, 0.6623, 0.0805], ["O", 0.0962, 0.174, 0.5213], ["Y", 0.4525, 0.2664, 0.7422], ["O", 0.3114, 0.2815, 0.6048], ["O", 0.7616, 0.5211, 0.6946], ["O", 0.6957, 0.6818, 0.9185], ["O", 0.404, 0.0527, 0.0936], ["O", 0.4951, 0.6731, 0.7468], ["Y", 0.7086, 0.2234, 0.022], ["Y", 0.497, 0.7314, 0.386], ["Y", 0.6044, 0.5394, 0.7963], ["Y", 0.5401, 0.7456, 0.0582], ["O", 0.8918, 0.123, 0.337], ["Ga", 0.0572, 0.5815, 0.8265], ["O", 0.9604, 0.4765, 0.8935], ["O", 0.0944, 0.9396, 0.6305], ["O", 0.7747, 0.2757, 0.6167], ["O", 0.6251, 0.9387, 0.6681], ["Y", 0.2289, 0.3586, 0.2096], ["Y", 0.9847, 0.2047, 0.1942], ["O", 0.5252, 0.5516, 0.4316], ["Y", 0.9947, 0.0077, 0.4626], ["O", 0.1863, 0.8703, 0.1015]]}, "structure_after_r2scan": {"lattice_angstrom": [[11.635, -0.116, -0.197], [-0.116, 11.422, -0.33], [-0.197, -0.33, 11.254]], "sites_fractional": [["O", 0.9152, 0.8898, 0.294], ["Y", 0.1294, 0.6051, 0.3518], ["O", 0.2619, 0.7453, 0.3519], ["O", 0.3247, 0.3104, 0.0502], ["Y", 0.88, 0.367, 0.753], ["Y", 0.4655, 0.4525, 0.073], ["O", 0.9862, 0.6866, 0.4299], ["Y", 0.2559, 0.1535, 0.4098], ["O", 0.2749, 0.7859, 0.7047], ["O", 0.1226, 0.0211, 0.8641], ["Y", 0.9022, 0.6071, 0.5744], ["O", 0.8441, 0.9714, 0.814], ["Y", 0.1143, 0.8441, 0.7835], ["O", 0.815, 0.768, 0.617], ["O", 0.1766, 0.6977, 0.9059], ["Y", 0.9796, 0.5006, 0.1009], ["Y", 0.1775, 0.3452, 0.9032], ["Y", 0.2548, 0.8624, 0.5192], ["O", 0.5736, 0.592, 0.1823], ["Y", 0.717, 0.1033, 0.7266], ["O", 0.0774, 0.6779, 0.1706], ["O", 0.8374, 0.3498, 0.1311], ["Y", 0.6587, 0.4497, 0.5383], ["Ga", 0.5273, 0.0421, 0.9808], ["O", 0.6816, 0.849, 0.4076], ["O", 0.2921, 0.1959, 0.836], ["O", 0.3719, 0.2961, 0.3371], ["O", 0.9255, 0.0486, 0.0963], ["O", 0.5818, 0.3324, 0.1543], ["Y", 0.2389, 0.1124, 0.0226], ["Y", 0.3847, 0.4173, 0.4945], ["O", 0.4078, 0.6053, 0.965], ["Y", 0.7541, 0.1876, 0.4576], ["O", 0.4043, 0.0504, 0.3485], ["O", 0.1738, 0.9711, 0.3779], ["O", 0.6663, 0.3314, 0.3829], ["O", 0.641, 0.0771, 0.335], ["O", 0.0595, 0.4207, 0.256], ["O", 0.3302, 0.5393, 0.2266], ["Y", 0.814, 0.73, 0.3345], ["Y", 0.3051, 0.9206, 0.2379], ["Y", 0.5346, 0.9854, 0.4702], ["Ga", 0.7903, 0.7107, 0.0572], ["O", 0.8246, 0.0298, 0.5541], ["O", 0.5055, 0.4057, 0.6628], ["O", 0.4075, 0.779, 0.1699], ["Y", 0.7691, 0.0015, 0.2118], ["O", 0.1735, 0.1804, 0.2318], ["Y", 0.7073, 0.4594, 0.2481], ["Y", 0.4667, 0.8565, 0.7147], ["O", 0.7076, 0.8196, 0.1457], ["O", 0.8294, 0.6065, 0.1688], ["O", 0.1653, 0.4864, 0.0431], ["O", 0.914, 0.7795, 0.988], ["O", 0.8171, 0.2227, 0.8667], ["O", 0.1771, 0.4879, 0.7639], ["O", 0.5919, 0.4094, 0.933], ["Y", 0.0193, 0.8659, 0.1353], ["Y", 0.1213, 0.3616, 0.5934], ["O", 0.3471, 0.0228, 0.6253], ["O", 0.5756, 0.1412, 0.5848], ["O", 0.2149, 0.4906, 0.4846], ["Ga", 0.746, 0.8878, 0.5559], ["O", 0.9873, 0.6929, 0.7504], ["O", 0.9587, 0.4333, 0.5959], ["Y", 0.5124, 0.1827, 0.2446], ["O", 0.0563, 0.2602, 0.7566], ["Y", 0.8155, 0.7873, 0.8096], ["Y", 0.3187, 0.624, 0.7897], ["O", 0.077, 0.2353, 0.0197], ["Y", 0.9559, 0.1035, 0.9144], ["O", 0.4401, 0.8213, 0.5007], ["O", 0.5061, 0.8915, 0.9166], ["O", 0.5667, 0.1379, 0.8558], ["Y", 0.1773, 0.1097, 0.6947], ["O", 0.6484, 0.0951, 0.0865], ["O", 0.7687, 0.5624, 0.4225], ["Y", 0.2491, 0.6566, 0.0907], ["O", 0.0942, 0.1713, 0.5151], ["Y", 0.446, 0.2136, 0.7081], ["O", 0.2985, 0.268, 0.5871], ["O", 0.7575, 0.5269, 0.7025], ["O", 0.6913, 0.6827, 0.9257], ["O", 0.4119, 0.0665, 0.0935], ["O", 0.4897, 0.6742, 0.7421], ["Y", 0.6911, 0.2669, 0.0049], ["Y", 0.4502, 0.6718, 0.3366], ["Y", 0.6016, 0.5371, 0.8043], ["Y", 0.5399, 0.7489, 0.0453], ["O", 0.8904, 0.135, 0.3347], ["Ga", 0.0658, 0.5877, 0.8422], ["O", 0.9638, 0.4875, 0.9023], ["O", 0.0973, 0.9348, 0.6157], ["O", 0.7578, 0.2777, 0.6321], ["O", 0.6303, 0.9249, 0.6606], ["Y", 0.236, 0.3672, 0.2053], ["Y", 0.9855, 0.2246, 0.2004], ["O", 0.5147, 0.5386, 0.4475], ["Y", 0.9969, 0.0081, 0.4522], ["O", 0.1867, 0.9284, 0.0911]]}, "run_times": ["r²SCAN and HSE06 on the channel's crystal in our DFT code (8 atoms): 8 s on 16 vCPUs (Intel Xeon).", "melt, quench and vibrations of the glass with PET-MAD, 6 runs (100 atoms): 735 to 2,559 s each on 4 vCPUs (AMD EPYC, Intel Xeon).", "r²SCAN relaxation of the glass in our DFT code, 6 runs (100 atoms): 115 to 402 s each on 16 vCPUs (AMD EPYC, Intel Xeon).", "levels of the glass in our DFT code, once with HSE06 and twice with dielectric-dependent PBE0, 6 runs (100 atoms): 218 to 368 s each on 16 vCPUs (AMD EPYC).", "melt and quench of the insulator on the channel with PET-MAD, 10 runs (275 atoms): 762 to 2,189 s each on 16 vCPUs (AMD EPYC, Intel Xeon).", "r²SCAN relaxation of the stack in our DFT code, 10 runs (371 atoms): 197 to 675 s each on 16 vCPUs (AMD EPYC, Intel Xeon)."]}